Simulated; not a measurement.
{"formula": "Sr6PdZn", "space_group": "P-31c", "property": "Bader charges", "method": {"name": "r²SCAN, with Bader's analysis of the density", "program": "our DFT code", "known_error": "In our tests on over 100 crystals, our DFT code's and VASP's mean charges of an element differed by 0.01 e in the median, and by about 0.3 e at most, in perchlorates, where our DFT code's match a calculation with all the electrons."}, "notes": ["A Bader charge is not an oxidation state: in a salt it's usually smaller, and in an alloy it also counts how the atoms share the space.", "Our own script averages the atoms' charges, and gives any maximum of the density on a bond between two like atoms of a non-metal or metalloid to those atoms.", "Electrons between the atoms, as in an electride, count as an atom's unless the density has a maximum there."], "structure": {"cell": {"a": 7.613, "c": 14.545}, "sites": [["Sr", "12i", 0.0025, 0.3256, 0.6214], ["Pd", "2b", 0, 0, 0], ["Zn", "2c", "1/3", "2/3", 0.25]], "relaxed_in": "r²SCAN", "starting_structure": "a calculated one from the Alexandria database"}, "values": {"mean_charges_e": {"Sr": 0.87, "Pd": -2.65, "Zn": -2.59}, "mean_basin_volumes_Å3": {"Sr": 37.9, "Pd": 63.4, "Zn": 74.1}}, "ground_state": {"method": "r²SCAN", "program": "our DFT code", "energy_above_hull_meV_per_atom": 42, "magnetic_order": "none"}, "run_times": {"this_property": ["Our DFT code, r²SCAN single point with Bader charges (16 atoms, 196 k-points): 20 s on 16 vCPUs (AMD EPYC)."]}}